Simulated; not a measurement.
{"material": "In₀.₀₆₂₅Ga₀.₉₃₇₅As/Zn₀.₆₈₇₅Mg₀.₃₁₂₅Se on GaAs(110)", "family": "junctions between semiconductors of different families", "design": {"substrate": "GaAs", "face": "110", "first": "In0.0625Ga0.9375As", "second": "Zn0.6875Mg0.3125Se"}, "junction": "In₀.₀₆₂₅Ga₀.₉₃₇₅As/Zn₀.₆₈₇₅Mg₀.₃₁₂₅Se on GaAs(110)", "substrate": "GaAs", "face": "110", "method": "VASP. Each layer is strained to the substrate's lattice and relaxed in r²SCAN+rVV10. Its band edges are HSE06's, plus the shift that spin–orbit coupling gives the valence edge in r²SCAN. A superlattice of the two, relaxed in r²SCAN, lines them up. An alloy's conduction edge is the centre of its lowest unfolded valley. Its valence edge comes from the centre of its cell's three top levels, split again by the standard three-band formula, with its parents' calculated splitting under this strain and the cell's own strength of spin–orbit coupling.", "check_against_measurements": {"summary": "Against 14 measured junctions between families, the barrier for holes missed by 0.38 eV on average and by up to 0.75. Ten have germanium or its tin alloy as one side, six of them from one laboratory, and all ten steps came out too large in size. Only two join a III–V to a II–VI, and both came out about 0.2 eV too small. The other two, with silicon and copper chloride, came out 0.6 eV too small, and silicon-rich layers were left out of these rules after that was seen. Ten were measured on (001), where the offset depends on the interface's make-up, and all were calculated on (110). Barriers for electrons missed by 0.34 on average, their changes were no better than predicting none, and the gaps weren't scored.", "properties": {"barrier for holes": {"bar": "missed, with values 0.38 eV off on average against a bar of 0.34, though its error in a change is 0.17 where predicting no change has 0.49", "least_change_taken_as_resolved": "0.65 eV"}}, "failed": {"barrier for electrons": "an error in a change of 0.34 eV, against a bar of 0.17 and 0.33 for predicting no change"}}, "limits": "The atoms are at rest and the interfaces abrupt. Each layer is taken as coherent and uniform, whether or not it could be grown so. This method's gaps are mostly too small, by up to about 0.3 eV in cubic III–V compounds, 0.5 in cubic II–VI ones and 0.9 in ZnO, so it can close a narrow gap that is really open. Real interfaces between families mix and dope each other, which is left out. Against the centre of the top levels in cells of 256 atoms, in r²SCAN without spin–orbit coupling, an alloy's valence edge was mostly within 0.04 eV, but up to 0.12 too low in alloys of very unlike anions, whose highest, partly localised level lay up to 0.18 above it. The small cell also mixes the valleys, so the conduction edge can lie 0.3 eV above the cell's lowest level, and is then uncertain by about 0.1.", "definition": "A barrier is the step in energy that a carrier meets in passing from the first layer into the second, as the mean of the superlattice's two interfaces. For electrons it is the second layer's conduction edge less the first's, and for holes the first layer's valence edge less the second's.", "barriers_eV": {"HSE06": {"electrons": 0.182, "holes": 1.21}, "HSE06 with spin–orbit coupling": {"electrons": 0.182, "holes": 1.211}}, "alignment_as_calculated": "of type I, with both carriers in the first layer, though its smaller barrier is near enough to zero for the method's error to change the type", "first_layer": {"material": "In0.0625Ga0.9375As", "cell": "one special quasirandom structure of 32 atoms", "unstrained_a_by_Vegards_law_A": 5.678, "mean_strain_in_plane_percent": -0.48, "strain_along_growth_axis_percent": 0.29, "mean_tensile_stress_in_plane_GPa": -0.8, "mean_bond_lengths_A": {"Ga–As": 2.446, "In–As": 2.575}, "band_gap_eV": {"HSE06": 1.307, "HSE06 with spin–orbit coupling": 1.203}, "HSE06_valleys_above_conduction_edge_eV": {"Γ": [0.0], "L": [0.44, 0.44, 0.36, 0.36], "Δ": [0.7, 0.7, 0.65], "X": [0.72, 0.72, 0.67]}, "splitting_of_top_two_valence_bands_from_its_parents_under_this_strain_eV": 0.036, "small_cells_own_highest_level_above_the_valence_edge_eV": -0.002, "structure_before_relaxing": {"cell_A": [[7.992, 0.0, 0.0], [0.0, 11.302, 0.0], [0.0, 0.0, 8.053]], "symbols": ["In", "As", "Ga", "As", "Ga", "As", "Ga", "As", "Ga", "As", "Ga", "As", "Ga", "As", "Ga", "As", "Ga", "As", "Ga", "As", "Ga", "As", "Ga", "As", "Ga", "As", "Ga", "As", "Ga", "As", "Ga", "As"], "positions_A": [[0.0, 0.0, 1.007], [0.0, 1.413, 3.02], [1.998, 2.826, 3.02], [1.998, 4.238, 1.007], [0.0, 0.0, 5.033], [0.0, 1.413, 7.046], [1.998, 2.826, 7.046], [1.998, 4.238, 5.033], [0.0, 5.651, 1.007], [0.0, 7.064, 3.02], [1.998, 8.476, 3.02], [1.998, 9.889, 1.007], [0.0, 5.651, 5.033], [0.0, 7.064, 7.046], [1.998, 8.476, 7.046], [1.998, 9.889, 5.033], [3.996, 0.0, 1.007], [3.996, 1.413, 3.02], [5.994, 2.826, 3.02], [5.994, 4.238, 1.007], [3.996, 0.0, 5.033], [3.996, 1.413, 7.046], [5.994, 2.826, 7.046], [5.994, 4.238, 5.033], [3.996, 5.651, 1.007], [3.996, 7.064, 3.02], [5.994, 8.476, 3.02], [5.994, 9.889, 1.007], [3.996, 5.651, 5.033], [3.996, 7.064, 7.046], [5.994, 8.476, 7.046], [5.994, 9.889, 5.033]]}, "structure_after_relaxing": {"cell_A": [[7.992, 0.0, 0.0], [0.0, 11.302, 0.0], [0.0, 0.0, 8.053]], "symbols": ["In", "As", "Ga", "As", "Ga", "As", "Ga", "As", "Ga", "As", "Ga", "As", "Ga", "As", "Ga", "As", "Ga", "As", "Ga", "As", "Ga", "As", "Ga", "As", "Ga", "As", "Ga", "As", "Ga", "As", "Ga", "As"], "positions_A": [[-0.0, 0.006, 1.007], [-0.0, 1.494, 3.111], [2.015, 2.853, 3.037], [1.998, 4.235, 1.007], [-0.0, 0.008, 5.033], [0.0, 1.494, 6.955], [2.015, 2.853, 7.03], [2.012, 4.261, 5.033], [0.0, 5.653, 1.007], [-0.0, 7.059, 3.02], [2.012, 8.454, 3.038], [2.086, 9.802, 1.007], [0.0, 5.657, 5.033], [0.0, 7.059, 7.046], [2.012, 8.454, 7.029], [1.997, 9.887, 5.033], [3.996, -0.005, 1.007], [3.996, 1.409, 3.019], [5.977, 2.853, 3.037], [5.993, 4.235, 1.007], [3.996, 0.003, 5.033], [3.996, 1.409, 7.048], [5.977, 2.853, 7.03], [5.98, 4.261, 5.033], [3.996, 5.651, 1.007], [3.996, 7.037, 3.033], [5.98, 8.454, 3.038], [5.906, 9.802, 1.007], [3.996, 5.656, 5.033], [3.996, 7.037, 7.034], [5.98, 8.454, 7.029], [5.995, 9.887, 5.033]]}}, "second_layer": {"material": "Zn0.6875Mg0.3125Se", "cell": "one special quasirandom structure of 32 atoms", "unstrained_a_by_Vegards_law_A": 5.737, "mean_strain_in_plane_percent": -1.5, "strain_along_growth_axis_percent": 1.29, "mean_tensile_stress_in_plane_GPa": -1.6, "mean_bond_lengths_A": {"Mg–Se": 2.529, "Zn–Se": 2.445}, "band_gap_eV": {"HSE06": 2.699, "HSE06 with spin–orbit coupling": 2.597}, "HSE06_valleys_above_conduction_edge_eV": {"Γ": [0.0], "X": [1.15, 1.15, 1.03], "L": [1.38, 1.38, 1.19, 1.18], "Δ": [1.29, 1.29, 1.18]}, "splitting_of_top_two_valence_bands_from_its_parents_under_this_strain_eV": 0.093, "small_cells_own_highest_level_above_the_valence_edge_eV": 0.001, "structure_before_relaxing": {"cell_A": [[7.992, 0.0, 0.0], [0.0, 11.302, 0.0], [0.0, 0.0, 8.187]], "symbols": ["Zn", "Se", "Zn", "Se", "Mg", "Se", "Zn", "Se", "Zn", "Se", "Zn", "Se", "Zn", "Se", "Mg", "Se", "Zn", "Se", "Zn", "Se", "Zn", "Se", "Zn", "Se", "Zn", "Se", "Mg", "Se", "Mg", "Se", "Mg", "Se"], "positions_A": [[0.0, 0.0, 1.023], [0.0, 1.413, 3.07], [1.998, 2.826, 3.07], [1.998, 4.238, 1.023], [0.0, 0.0, 5.117], [0.0, 1.413, 7.164], [1.998, 2.826, 7.164], [1.998, 4.238, 5.117], [0.0, 5.651, 1.023], [0.0, 7.064, 3.07], [1.998, 8.476, 3.07], [1.998, 9.889, 1.023], [0.0, 5.651, 5.117], [0.0, 7.064, 7.164], [1.998, 8.476, 7.164], [1.998, 9.889, 5.117], [3.996, 0.0, 1.023], [3.996, 1.413, 3.07], [5.994, 2.826, 3.07], [5.994, 4.238, 1.023], [3.996, 0.0, 5.117], [3.996, 1.413, 7.164], [5.994, 2.826, 7.164], [5.994, 4.238, 5.117], [3.996, 5.651, 1.023], [3.996, 7.064, 3.07], [5.994, 8.476, 3.07], [5.994, 9.889, 1.023], [3.996, 5.651, 5.117], [3.996, 7.064, 7.164], [5.994, 8.476, 7.164], [5.994, 9.889, 5.117]]}, "structure_after_relaxing": {"cell_A": [[7.992, 0.0, 0.0], [0.0, 11.302, 0.0], [0.0, 0.0, 8.218]], "symbols": ["Zn", "Se", "Zn", "Se", "Mg", "Se", "Zn", "Se", "Zn", "Se", "Zn", "Se", "Zn", "Se", "Mg", "Se", "Zn", "Se", "Zn", "Se", "Zn", "Se", "Zn", "Se", "Zn", "Se", "Mg", "Se", "Mg", "Se", "Mg", "Se"], "positions_A": [[0.02, 0.071, 1.051], [0.004, 1.476, 3.022], [2.008, 2.842, 3.06], [2.008, 4.203, 1.029], [0.001, 0.085, 5.135], [0.008, 1.455, 7.27], [2.009, 2.833, 7.218], [1.96, 4.131, 5.14], [0.015, 5.608, 1.033], [0.045, 6.981, 3.081], [1.983, 8.476, 3.052], [1.99, 9.939, 1.084], [0.021, 5.591, 5.124], [0.002, 6.939, 7.183], [1.997, 8.5, 7.193], [2.035, 9.882, 5.062], [3.978, 0.064, 1.048], [4.0, 1.438, 3.079], [5.995, 2.85, 3.059], [5.984, 4.223, 1.034], [3.97, 0.065, 5.115], [3.987, 1.406, 7.193], [5.985, 2.831, 7.222], [6.049, 4.145, 5.138], [3.981, 5.616, 1.049], [3.943, 7.033, 3.025], [5.996, 8.503, 3.051], [6.002, 10.002, 1.018], [3.995, 5.621, 5.135], [3.996, 6.984, 7.26], [5.996, 8.5, 7.195], [5.936, 9.938, 5.126]]}}, "superlattice_before_relaxing": {"cell_A": [[7.992, 0.0, 0.0], [0.0, 11.302, 0.0], [0.0, 0.0, 32.542]], "symbols": ["In", "As", "Ga", "As", "Ga", "As", "Ga", "As", "Ga", "As", "Ga", "As", "Ga", "As", "Ga", "As", "Ga", "As", "Ga", "As", "Ga", "As", "Ga", "As", "Ga", "As", "Ga", "As", "Ga", "As", "Ga", "As", "In", "As", "Ga", "As", "Ga", "As", "Ga", "As", "Ga", "As", "Ga", "As", "Ga", "As", "Ga", "As", "Ga", "As", "Ga", "As", "Ga", "As", "Ga", "As", "Ga", "As", "Ga", "As", "Ga", "As", "Ga", "As", "Zn", "Se", "Zn", "Se", "Mg", "Se", "Zn", "Se", "Zn", "Se", "Zn", "Se", "Zn", "Se", "Mg", "Se", "Zn", "Se", "Zn", "Se", "Zn", "Se", "Zn", "Se", "Zn", "Se", "Mg", "Se", "Mg", "Se", "Mg", "Se", "Zn", "Se", "Zn", "Se", "Mg", "Se", "Zn", "Se", "Zn", "Se", "Zn", "Se", "Zn", "Se", "Mg", "Se", "Zn", "Se", "Zn", "Se", "Zn", "Se", "Zn", "Se", "Zn", "Se", "Mg", "Se", "Mg", "Se", "Mg", "Se"], "positions_A": [[-0.0, 0.006, 1.007], [7.992, 1.494, 3.111], [2.015, 2.853, 3.037], [1.998, 4.235, 1.007], [-0.0, 0.008, 5.033], [-0.0, 1.494, 6.955], [2.015, 2.853, 7.03], [2.012, 4.261, 5.033], [-0.0, 5.653, 1.007], [7.992, 7.059, 3.02], [2.012, 8.454, 3.038], [2.086, 9.802, 1.007], [0.0, 5.657, 5.033], [0.0, 7.059, 7.046], [2.012, 8.454, 7.029], [1.997, 9.887, 5.033], [3.996, 11.297, 1.007], [3.996, 1.409, 3.019], [5.977, 2.853, 3.037], [5.993, 4.235, 1.007], [3.996, 0.003, 5.033], [3.996, 1.409, 7.048], [5.977, 2.853, 7.03], [5.98, 4.261, 5.033], [3.996, 5.651, 1.007], [3.996, 7.037, 3.033], [5.98, 8.454, 3.038], [5.906, 9.802, 1.007], [3.996, 5.656, 5.033], [3.996, 7.037, 7.034], [5.98, 8.454, 7.029], [5.995, 9.887, 5.033], [-0.0, 0.006, 9.06], [7.992, 1.494, 11.165], [2.015, 2.853, 11.09], [1.998, 4.235, 9.06], [-0.0, 0.008, 13.086], [-0.0, 1.494, 15.008], [2.015, 2.853, 15.083], [2.012, 4.261, 13.086], [-0.0, 5.653, 9.06], [7.992, 7.059, 11.074], [2.012, 8.454, 11.091], [2.086, 9.802, 9.06], [0.0, 5.657, 13.086], [0.0, 7.059, 15.099], [2.012, 8.454, 15.082], [1.997, 9.887, 13.086], [3.996, 11.297, 9.06], [3.996, 1.409, 11.072], [5.977, 2.853, 11.09], [5.993, 4.235, 9.06], [3.996, 0.003, 13.086], [3.996, 1.409, 15.101], [5.977, 2.853, 15.083], [5.98, 4.261, 13.086], [3.996, 5.651, 9.06], [3.996, 7.037, 11.086], [5.98, 8.454, 11.091], [5.906, 9.802, 9.06], [3.996, 5.656, 13.086], [3.996, 7.037, 15.087], [5.98, 8.454, 15.082], [5.995, 9.887, 13.086], [0.02, 0.071, 17.158], [0.004, 1.476, 19.128], [2.008, 2.842, 19.167], [2.008, 4.203, 17.135], [0.001, 0.085, 21.241], [0.008, 1.455, 23.377], [2.009, 2.833, 23.324], [1.96, 4.131, 21.246], [0.015, 5.608, 17.139], [0.045, 6.981, 19.188], [1.983, 8.476, 19.159], [1.99, 9.939, 17.191], [0.021, 5.591, 21.23], [0.002, 6.939, 23.29], [1.997, 8.5, 23.3], [2.035, 9.882, 21.168], [3.978, 0.064, 17.154], [4.0, 1.438, 19.186], [5.995, 2.85, 19.166], [5.984, 4.223, 17.141], [3.97, 0.065, 21.222], [3.987, 1.406, 23.299], [5.985, 2.831, 23.328], [6.049, 4.145, 21.244], [3.981, 5.616, 17.155], [3.943, 7.033, 19.131], [5.996, 8.503, 19.157], [6.002, 10.002, 17.124], [3.995, 5.621, 21.242], [3.996, 6.984, 23.367], [5.996, 8.5, 23.302], [5.936, 9.938, 21.233], [0.02, 0.071, 25.376], [0.004, 1.476, 27.346], [2.008, 2.842, 27.384], [2.008, 4.203, 25.353], [0.001, 0.085, 29.459], [0.008, 1.455, 31.594], [2.009, 2.833, 31.542], [1.96, 4.131, 29.464], [0.015, 5.608, 25.357], [0.045, 6.981, 27.406], [1.983, 8.476, 27.376], [1.99, 9.939, 25.408], [0.021, 5.591, 29.448], [0.002, 6.939, 31.507], [1.997, 8.5, 31.518], [2.035, 9.882, 29.386], [3.978, 0.064, 25.372], [4.0, 1.438, 27.404], [5.995, 2.85, 27.383], [5.984, 4.223, 25.358], [3.97, 0.065, 29.44], [3.987, 1.406, 31.517], [5.985, 2.831, 31.546], [6.049, 4.145, 29.462], [3.981, 5.616, 25.373], [3.943, 7.033, 27.349], [5.996, 8.503, 27.375], [6.002, 10.002, 25.342], [3.995, 5.621, 29.46], [3.996, 6.984, 31.584], [5.996, 8.5, 31.519], [5.936, 9.938, 29.45]]}, "superlattice_after_relaxing": {"cell_A": [[7.992, 0.0, 0.0], [0.0, 11.302, 0.0], [0.0, 0.0, 32.542]], "symbols": ["In", "As", "Ga", "As", "Ga", "As", "Ga", "As", "Ga", "As", "Ga", "As", "Ga", "As", "Ga", "As", "Ga", "As", "Ga", "As", "Ga", "As", "Ga", "As", "Ga", "As", "Ga", "As", "Ga", "As", "Ga", "As", "In", "As", "Ga", "As", "Ga", "As", "Ga", "As", "Ga", "As", "Ga", "As", "Ga", "As", "Ga", "As", "Ga", "As", "Ga", "As", "Ga", "As", "Ga", "As", "Ga", "As", "Ga", "As", "Ga", "As", "Ga", "As", "Zn", "Se", "Zn", "Se", "Mg", "Se", "Zn", "Se", "Zn", "Se", "Zn", "Se", "Zn", "Se", "Mg", "Se", "Zn", "Se", "Zn", "Se", "Zn", "Se", "Zn", "Se", "Zn", "Se", "Mg", "Se", "Mg", "Se", "Mg", "Se", "Zn", "Se", "Zn", "Se", "Mg", "Se", "Zn", "Se", "Zn", "Se", "Zn", "Se", "Zn", "Se", "Mg", "Se", "Zn", "Se", "Zn", "Se", "Zn", "Se", "Zn", "Se", "Zn", "Se", "Mg", "Se", "Mg", "Se", "Mg", "Se"], "positions_A": [[-0.001, 0.03, 1.115], [7.992, 1.587, 3.157], [2.013, 2.942, 3.082], [2.003, 4.248, 1.021], [0.0, 0.086, 5.072], [-0.0, 1.573, 6.996], [2.013, 2.935, 7.065], [2.01, 4.351, 5.073], [-0.001, 5.62, 1.098], [7.99, 7.152, 3.022], [2.008, 8.564, 3.052], [2.092, 9.866, 1.008], [-0.0, 5.747, 5.048], [-0.001, 7.144, 7.069], [2.011, 8.539, 7.069], [1.995, 9.963, 5.072], [3.994, 11.328, 1.115], [3.994, 1.509, 3.06], [5.978, 2.941, 3.078], [5.987, 4.244, 1.014], [3.995, 0.078, 5.06], [3.995, 1.492, 7.071], [5.977, 2.935, 7.066], [5.98, 4.35, 5.071], [3.996, 5.622, 1.151], [3.995, 7.138, 3.068], [5.981, 8.565, 3.064], [5.897, 9.868, 1.029], [3.995, 5.747, 5.067], [3.996, 7.124, 7.07], [5.98, 8.539, 7.069], [5.996, 9.965, 5.077], [0.001, 0.092, 9.109], [7.992, 1.584, 11.215], [2.016, 2.943, 11.126], [1.998, 4.318, 9.093], [-0.0, 0.101, 13.141], [0.005, 1.463, 15.149], [1.997, 2.84, 15.043], [2.005, 4.349, 13.13], [-0.0, 5.734, 9.082], [7.99, 7.136, 11.097], [2.014, 8.528, 11.124], [2.087, 9.886, 9.1], [-0.002, 5.749, 13.121], [-0.003, 7.109, 15.15], [1.993, 8.497, 15.051], [1.995, 9.98, 13.108], [3.995, 11.385, 9.086], [3.995, 1.496, 11.096], [5.975, 2.941, 11.131], [5.993, 4.317, 9.096], [3.995, 0.095, 13.109], [3.989, 1.455, 15.138], [5.993, 2.834, 15.066], [5.985, 4.34, 13.142], [3.995, 5.731, 9.09], [3.996, 7.105, 11.12], [5.976, 8.529, 11.111], [5.904, 9.889, 9.093], [3.997, 5.75, 13.144], [3.997, 7.129, 15.141], [5.997, 8.504, 15.024], [5.996, 9.982, 13.087], [0.019, 0.019, 17.058], [0.002, 1.379, 19.084], [2.006, 2.755, 19.128], [2.005, 4.194, 17.127], [0.008, 0.006, 21.201], [0.005, 1.377, 23.33], [2.005, 2.757, 23.29], [1.958, 4.047, 21.21], [0.014, 5.656, 17.09], [0.045, 6.915, 19.211], [1.989, 8.39, 19.136], [1.992, 9.844, 17.144], [0.018, 5.507, 21.226], [0.003, 6.86, 23.276], [1.996, 8.411, 23.267], [2.039, 9.807, 21.14], [3.974, 0.023, 17.081], [3.998, 1.343, 19.167], [5.993, 2.759, 19.135], [5.989, 4.212, 17.142], [3.976, -0.012, 21.212], [3.987, 1.334, 23.281], [5.985, 2.757, 23.294], [6.045, 4.064, 21.209], [3.984, 5.658, 17.048], [3.947, 6.953, 19.121], [5.995, 8.414, 19.125], [5.996, 9.903, 17.063], [3.991, 5.532, 21.211], [3.999, 6.906, 23.325], [6.001, 8.415, 23.272], [5.944, 9.857, 21.197], [0.015, -0.011, 25.322], [0.002, 1.387, 27.294], [2.008, 2.751, 27.341], [2.01, 4.126, 25.32], [0.011, 0.002, 29.404], [0.001, 1.483, 31.462], [2.024, 2.86, 31.577], [1.967, 4.044, 29.412], [0.016, 5.531, 25.338], [0.048, 6.911, 27.383], [1.986, 8.408, 27.331], [1.988, 9.86, 25.36], [0.022, 5.483, 29.401], [0.004, 6.857, 31.463], [2.016, 8.403, 31.468], [2.042, 9.799, 29.349], [3.978, -0.015, 25.343], [3.998, 1.343, 27.388], [5.99, 2.758, 27.336], [5.984, 4.146, 25.323], [3.979, -0.017, 29.443], [3.992, 1.36, 31.516], [5.967, 2.866, 31.558], [6.038, 4.07, 29.397], [3.983, 5.543, 25.333], [3.949, 6.969, 27.308], [6.002, 8.431, 27.346], [6.0, 9.916, 25.307], [3.989, 5.522, 29.384], [3.997, 6.852, 31.541], [5.981, 8.399, 31.502], [5.947, 9.851, 29.436]]}, "run_times": ["r²SCAN+rVV10 relaxation of a strained layer in VASP, 2 runs (32 atoms): 1,486 to 2,744 s each on 16 vCPUs (AMD EPYC, Intel Xeon).", "r²SCAN and HSE06 levels of a strained layer in VASP, 2 runs (32 atoms): 1,480 to 1,960 s each on 16 vCPUs (Intel Xeon).", "r²SCAN levels of a strained layer, without and with spin–orbit coupling, in VASP, 2 runs (32 atoms): 481 to 655 s each on 16 vCPUs (AMD EPYC, Intel Xeon).", "r²SCAN relaxation of the superlattice in VASP (128 atoms): 3,250 s on 60 vCPUs (Intel Xeon)."]}